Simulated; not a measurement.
{"formula": "As2SeS2", "space_group": "P2_1/c", "property": "point defect", "of": {"defect": "F on Se's site"}, "method": {"name": "HSE06 supercell at one k-point, with the atoms held where r²SCAN+rVV10 left them after a search in PBEsol, and corrected for its size", "program": "VASP 6.6.1, with our DFT code for the band gap and the permittivities, and pydefect 0.10.1 for the correction"}, "notes": ["Charges from +1 to −1 were calculated, in a supercell of 60 atoms whose images lie 9.5 Å apart. There, at one mean-value k-point, away from Γ, VASP relaxed eleven defect structures with PBEsol, and then, with r²SCAN+rVV10, the best at each charge that the defect held. A relaxation stops, often at its first step in the second functional, once it is predicted to gain under 4 meV more in the first or 8 meV in the second, and that gain is counted. One that runs out of steps may have up to 50 meV left. The size correction (after Kumagai and Oba) uses a static permittivity of 7.8 to 15.4 by axis.", "Only the nearest neighbours are listed, so longer bonds may be left out.", "The remaining notes are on the crystal's structure and ground state.", "The gap in r²SCAN+rVV10 is typically 20 to 30% too narrow, by our tests."], "caution": "The crystal's structure or ground state is in some doubt; see the notes after the results.", "structure": {"cell": {"a": 4.483, "b": 9.459, "c": 11.922, "beta": 107.48}, "sites": [["As", "4e", 0.053, 0.1288, 0.2786], ["As", "4e", 0.288, 0.673, 0.9832], ["Se", "4e", 0.1803, 0.0825, 0.6633], ["S", "4e", 0.0603, 0.7044, 0.5987], ["S", "4e", 0.3688, 0.6313, 0.3831]], "relaxed_in": "r²SCAN+rVV10", "starting_structure": "a calculated one from the Materials Project"}, "values": {"host_band_gap_eV": 1.79, "stable_charges": [1, 0, -1], "transition_levels": [{"charges": "+1/0", "above_valence_band_eV": 1.1, "below_conduction_band_eV": 0.69}, {"charges": "0/-1", "above_valence_band_eV": 1.38, "below_conduction_band_eV": 0.41}]}, "ground_state": {"method": "r²SCAN+rVV10", "program": "our DFT code", "energy_above_hull_meV_per_atom": 20, "magnetic_order": "none"}, "notes_on_the_results": {"notes": ["VASP then ran HSE06 on four of the defect's structures and on the perfect cell, with the atoms held. Those are the states that were stable in r²SCAN or might become so, and the hybrid hasn't tested any other charge. The valence-band top is the perfect cell's highest level, moved by r²SCAN's step from its k-point to the true top, and the gap of 1.8 eV is HSE06's by our DFT code.", "As the Fermi level rises through the gap, the defect's charge goes from +1 to 0, then −1. (+1/0) lies 1.10 eV above the valence-band top and 0.69 eV below the conduction-band bottom. (0/−1) lies 1.38 eV above the valence-band top and 0.41 eV below the conduction-band bottom.", "Counting from the valence-band top, the study from r²SCAN+rVV10's energies, in the same gap, has (+1/0) at 1.02 eV; (0/−1) at 1.28 eV.", "At a charge of +1, it has 1 As at 1.81 Å, where Se had 2 As at 2.45 Å (of which 1 As is now 3.08 Å away), and lies 0.9 Å off the site. At a charge of 0, with one unpaired electron and 62% of the atoms' spin on one As, it has 1 As at 1.83 Å, where Se had 2 As at 2.45 Å (of which 1 As is now 2.94 Å away), and lies 0.7 Å off the site. At a charge of −1, it has 1 As at 1.82 Å, where Se had 2 As at 2.45 Å (of which 1 As is now 3.11 Å away), and lies 0.8 Å off the site.", "The remaining notes are on the crystal's structure and ground state.", "The crystal's relaxation moved far from the starting structure.", "The crystal lies 20 meV per atom above another structure of this formula, one from our own calculations in space group P2_1/c too but with its atoms arranged differently."], "on_the_method": {"known_error": "Twenty donors' levels were 0.13 eV from measured ones on average, but the eight deeper than 0.1 eV were 0.3 off and the worst 1.2."}}, "run_times": {"this_property": ["Our DFT code, r²SCAN single point (20 atoms, 20 k-points): 13 s on 4 vCPUs (AMD EPYC).", "Our DFT code, r²SCAN single point (20 atoms, 84 k-points): 14 s on 16 vCPUs (AMD EPYC).", "Our DFT code, r²SCAN single point with band energies, 2 runs (20 atoms, 20 k-points): 9 s (bands at 19 k-points) and 15 s (bands at 63 k-points) on 16 vCPUs (AMD EPYC).", "Our DFT code, HSE06 single point with band energies (20 atoms, 45 k-points, bands at 2 k-points): 3.9 min on 32 vCPUs (AMD EPYC).", "Our DFT code, r²SCAN single point with band energies (20 atoms, 48 k-points, bands at 4 k-points): 9 s on 16 vCPUs (AMD EPYC).", "Our DFT code, r²SCAN DFPT Γ-point phonons, permittivity and Born charges with their ground state (20 atoms, 48 k-points, further k-points of its own for the field's response): 2.5 min on 16 vCPUs (AMD EPYC).", "pydefect, finite-size charge corrections, 17 runs: 2 to 5 s each on 4 vCPUs, summing to 48 s.", "Its runs, timed or not, include those on the perfect crystal, and the semilocal search for the defect's structures."]}}